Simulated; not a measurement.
{"formula": "Rh12Si5", "space_group": "I4/m", "property": "Bader charges", "method": {"name": "r²SCAN, with Bader's analysis of the density", "program": "our DFT code", "known_error": "In our tests on over 100 crystals, our DFT code's and VASP's mean charges of an element differed by 0.01 e in the median, and by about 0.3 e at most, in perchlorates, where our DFT code's match a calculation with all the electrons."}, "notes": ["Sites are numbered by element in the order of the structure's list, and are given only where an element's atoms differ by 0.05 e or more.", "A Bader charge is not an oxidation state: in a salt it's usually smaller, and in an alloy it also counts how the atoms share the space.", "Our own script averages the atoms' charges, and gives any maximum of the density on a bond between two like atoms of a non-metal or metalloid to those atoms.", "Electrons between the atoms, as in an electride, count as an atom's unless the density has a maximum there."], "structure": {"cell": {"a": 9.185, "c": 5.457}, "sites": [["Rh", "8h", 0.0655, 0.3655, 0], ["Rh", "16i", 0.1141, 0.8178, 0.2504], ["Si", "2a", 0, 0, 0], ["Si", "8h", 0.1928, 0.5942, 0]], "relaxed_in": "r²SCAN", "starting_structure": "a calculated one from the Open Quantum Materials Database"}, "values": {"mean_charges_e": {"Rh": -0.42, "Si": 1.01}, "charges_of_unlike_sites_e": {"Rh1": -0.33, "Rh2": -0.46, "Si1": 1.12, "Si2": 0.98}, "mean_basin_volumes_Å3": {"Rh": 15.3, "Si": 9.3}}, "ground_state": {"method": "r²SCAN", "program": "our DFT code", "energy_above_hull_meV_per_atom": 59, "magnetic_order": "none"}, "run_times": {"this_property": ["Our DFT code, r²SCAN single point with Bader charges (17 atoms, 384 k-points): 20 s on 16 vCPUs (Intel Xeon)."]}}